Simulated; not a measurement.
{"material": "I4/mmm MoSi₂(101) on P-62m Pd₂Si(0001)", "family": "joints between two conductors", "design": {"substrate": "Pd2Si", "film": "MoSi2", "fit": 1}, "method": "One abrupt interface between two stoichiometric slabs in vacuum, at 0 K, with the film strained to the substrate. Indices are on the axes of each space group's standard setting. Each crystal was relaxed beforehand in r²SCAN+rVV10 in VASP. The learned potential PET-MAD ranked its faces and endings, and with D3 chose the arrangement, and but for magnetic metals and some other magnets set the film's thinning and inner displacements and each slab's far face, which DFT holds as they are. r²SCAN+rVV10 in our DFT code (PAW, 480 eV, dipole correction) relaxed up to 6 Å on each side of the interface, and the same atoms of each slab alone, for up to three pairs of endings. The values are those of the pair with the highest work of separation less the cost of its two cuts, which is the potential's less what the bare slabs gain in DFT.", "check_against_measurements": {"summary": "The works were compared with published values for 30 pairs. The 6 pairs of solid elements, whose values rest on estimated surface energies, were 0.27 J/m² off (root mean square), but the 24 of a metal on a carbide, nitride or boride, mostly measured as liquid drops and then raised by 28% (the median by which the solid metals' calculated surface energies exceed their liquids' measured surface tensions), were 1.3 J/m² too high on average, and their differences hardly beat predicting none (1.15 against 1.26 J/m²). The work functions of 41 faces, nearly all of elements, were 0.31 eV off, and 0.11 eV too low on average. Works between other compounds, and the distance, are unchecked. About a fifth of the library was added after this comparison: most of its magnets, ordered alloys and semimetals, every crystal of over 24 atoms, and those with Pr, Nd or a noble gas.", "properties": {"work of separation": {"bar": "missed, with an error in a change of 1.18 J/m², against a bar of 0.45 and 1.44 for predicting no change", "least_change_taken_as_resolved": "1.45 J/m²"}, "contact potential": {"bar": "missed, with an error in a change of 0.41 eV, against a bar of 0.30 and 0.82 for predicting no change", "least_change_taken_as_resolved": "0.45 eV"}}}, "warnings": ["Nothing tests how far the two crystals would react in time, or whether this interface could be grown. Other faces, endings or oxygen contents can give very different values."], "caution": "Some of these results are doubtful; see the notes after them.", "substrate": {"formula": "Pd2Si", "space_group": "P-62m", "lattice_lengths_A": [6.466, 6.466, 3.492], "face": "(0001)", "cells_in_the_ending": 1, "outer_planes_before_relaxing": "Pd₃Si, Pd₃Si₂ at 1.7 Å", "on_the_relaxed_bare_face": "each element's outermost atom lies at a depth of 0.0 Å for Si and 0.1 Å for Pd", "bare_work_function_eV": 4.67}, "film": {"formula": "MoSi2", "space_group": "I4/mmm", "lattice_lengths_A": [3.198, 3.198, 7.817], "face": "(101)", "cells_in_the_ending": 1, "outer_planes_before_relaxing": "Si, Mo at 1.0 Å, Si at 2.0 Å, Si at 3.0 Å", "on_the_relaxed_bare_face": "each element's outermost atom lies at a depth of 0.0 Å for Si and 0.9 Å for Mo", "note": "The lattice lengths are the unstrained crystal's, and the bare levels the strained film's.", "bare_work_function_eV": 5.1}, "fit": "8 cells of MoSi₂(101) on 3 of Pd₂Si(0001), with [010] along [11-20], in 108.6 Å² and 204 atoms; the film is strained by +1.1% and −0.6% in the plane and −0.1% along its normal", "values": {"work_of_separation_J_per_m2": 3.05, "shortest_distance_across_A": 2.31, "contact_potential_eV": 0.43}, "standard_errors": {}, "definitions": {"work_of_separation_J_per_m2": "The energy to part the interface into two relaxed slabs, with the film still strained.", "shortest_distance_across_A": "The shortest distance between an atom of the substrate and one of the film.", "contact_potential_eV": "The film's work function less the substrate's, on the bare faces that join."}, "search": ["the learned potential PET-MAD, with D3's dispersion, relaxed 32 placings of 2 pairs of endings, and has a work of separation of 3.49 J/m² for this one", "Pd₂Si ends, before relaxing and in one cell of its face, in Pd₃Si, Pd₃Si₂ at 1.7 Å", "MoSi₂ ends, before relaxing and in one cell of its face, in Si, Mo at 1.0 Å, Si at 2.0 Å, Si at 3.0 Å"], "other_endings": ["in the same DFT with Pd₂Si ending in Pd₃Si₂, Pd₃Si at 1.7 Å, which ranks 0.13 J/m² behind: contact potential +0.56 eV and work of separation 2.92 J/m², with a bare work function of 4.54 eV for Pd₂Si and Si–Pd nearest across (its joined cell's furthest atom, of Si, moved 0.40 Å)"], "bonding": "shortest distance across 2.31 Å (Si–Pd, the film's atom first); contacts within 1.17 times their covalent radii and 0.7 Å of both atoms' shortest: Si–Pd 16.6 per nm² at 2.31–2.92 Å, Si–Si 1.8 per nm² at 2.35–2.54 Å, Mo–Si 3.7 per nm² at 2.54–2.90 Å, Mo–Pd 10.1 per nm² at 2.82–3.07 Å", "structure": {"cell_A": [[6.466, 0.0, 0.0], [-3.233, 16.798, 0.0], [0.0, 0.0, 38.4]], "symbols": "Pd Pd Pd Si Si Pd Pd Pd Si Pd Pd Pd Si Si Pd Pd Pd Si Pd Pd Pd Si Si Pd Pd Pd Si Pd Pd Pd Si Si Pd Pd Pd Si Pd Pd Pd Si Si Pd Pd Pd Si Pd Pd Pd Si Si Pd Pd Pd Si Pd Pd Pd Si Si Pd Pd Pd Si Pd Pd Pd Si Si Pd Pd Pd Si Pd Pd Pd Si Si Pd Pd Pd Si Pd Pd Pd Si Si Pd Pd Pd Si Pd Pd Pd Si Si Pd Pd Pd Si Pd Pd Pd Si Si Pd Pd Pd Si Si Mo Si Si Mo Si Si Mo Si Si Mo Si Si Mo Si Si Mo Si Si Mo Si Si Mo Si Si Mo Si Si Mo Si Si Mo Si Si Mo Si Si Mo Si Si Mo Si Si Mo Si Si Mo Si Si Mo Si Si Mo Si Si Mo Si Si Mo Si Si Mo Si Si Mo Si Si Mo Si Si Mo Si Si Mo Si Si Mo Si Si Mo Si Si Mo Si Si Mo Si Si Mo Si Si Mo Si Si Mo Si", "substrate_atoms": 108, "positions_from_the_learned_potential_A": [[4.12, 4.06, 7.07], [1.45, 16.79, 7.07], [0.89, 1.54, 7.07], [-0.0, 3.73, 7.36], [3.23, 1.87, 7.34], [5.2, 2.17, 8.8], [2.51, 0.01, 8.8], [1.98, 3.42, 8.8], [3.23, 16.8, 8.69], [4.09, 4.12, 10.52], [1.53, 16.8, 10.52], [0.85, 1.48, 10.52], [0.0, 3.73, 10.58], [3.23, 1.87, 10.59], [5.19, 2.2, 12.26], [2.54, 0.0, 12.26], [1.96, 3.4, 12.26], [0.0, 0.0, 12.26], [4.09, 4.12, 14.0], [4.75, 0.0, 14.0], [0.86, 1.48, 14.0], [-0.0, 3.73, 14.0], [3.23, 1.87, 14.0], [5.19, 2.19, 15.78], [2.62, 0.21, 15.86], [1.91, 3.35, 15.74], [0.03, 0.12, 15.79], [4.0, 4.15, 17.41], [4.96, 0.08, 17.7], [0.9, 1.54, 17.69], [-0.02, 3.73, 17.4], [3.33, 1.86, 17.75], [5.35, 2.7, 19.3], [-0.66, 16.49, 19.01], [2.29, 3.44, 19.45], [-2.93, 16.13, 19.51], [0.89, 9.66, 7.07], [1.45, 5.6, 7.07], [4.12, 7.14, 7.07], [3.23, 9.33, 7.36], [-0.0, 7.47, 7.34], [1.97, 7.77, 8.8], [-0.72, 5.61, 8.8], [-1.25, 9.02, 8.8], [3.23, 5.6, 8.69], [0.85, 9.72, 10.52], [1.53, 5.6, 10.52], [4.08, 7.08, 10.52], [3.23, 9.33, 10.58], [-0.0, 7.47, 10.59], [1.96, 7.8, 12.26], [-0.69, 5.6, 12.26], [-1.27, 9.0, 12.26], [3.23, 5.6, 12.26], [0.86, 9.72, 14.0], [1.52, 5.6, 14.0], [4.09, 7.08, 14.0], [3.23, 9.33, 14.0], [-0.0, 7.47, 14.0], [1.86, 7.81, 15.73], [-0.67, 5.54, 15.72], [-1.31, 9.05, 15.73], [3.16, 5.55, 15.7], [0.84, 9.77, 17.58], [1.5, 5.59, 17.52], [4.02, 7.09, 17.28], [3.16, 9.35, 17.38], [-0.08, 7.5, 17.28], [0.9, 7.76, 19.47], [-0.85, 5.61, 19.06], [4.06, 8.59, 19.58], [2.98, 6.27, 19.25], [-2.34, 15.26, 7.07], [-1.78, 11.19, 7.07], [0.89, 12.74, 7.07], [-0.0, 14.93, 7.36], [3.23, 13.07, 7.34], [-1.27, 13.37, 8.8], [2.51, 11.21, 8.8], [1.98, 14.62, 8.8], [-0.0, 11.2, 8.69], [-2.38, 15.32, 10.52], [-1.71, 11.2, 10.52], [0.85, 12.68, 10.52], [0.0, 14.93, 10.58], [3.23, 13.07, 10.59], [-1.27, 13.4, 12.26], [2.54, 11.2, 12.26], [1.96, 14.6, 12.26], [-0.0, 11.2, 12.26], [-2.38, 15.32, 14.0], [-1.71, 11.2, 14.0], [0.86, 12.68, 14.0], [-0.0, 14.93, 14.0], [3.23, 13.07, 14.0], [-1.3, 13.32, 15.69], [2.61, 11.13, 15.74], [1.95, 14.64, 15.68], [-0.05, 11.13, 15.75], [-2.37, 15.26, 17.27], [-1.68, 11.11, 17.73], [0.88, 12.61, 17.3], [0.1, 14.97, 17.19], [3.28, 12.99, 17.32], [-0.97, 13.63, 19.06], [2.54, 11.53, 19.34], [1.99, 14.39, 19.01], [0.08, 11.43, 19.39], [-0.81, 8.04, 31.33], [-0.81, 10.47, 30.46], [4.04, 8.72, 29.56], [4.04, 11.11, 28.59], [-0.81, 9.33, 27.56], [4.04, 7.54, 26.6], [4.05, 9.92, 25.62], [-0.8, 8.12, 24.65], [-0.82, 10.53, 23.64], [4.07, 8.7, 22.65], [0.82, 11.17, 21.78], [-0.51, 9.33, 20.8], [4.04, 3.84, 31.33], [4.04, 6.28, 30.46], [2.43, 4.52, 29.56], [2.42, 6.91, 28.59], [4.04, 5.13, 27.56], [2.42, 3.34, 26.6], [2.43, 5.72, 25.62], [4.04, 3.93, 24.66], [4.07, 6.34, 23.64], [2.42, 4.54, 22.71], [-0.77, 6.93, 21.76], [4.15, 5.01, 20.87], [4.04, 12.24, 31.33], [-2.42, 14.67, 30.46], [2.43, 12.92, 29.56], [2.42, 15.31, 28.59], [-2.42, 13.53, 27.56], [2.42, 11.74, 26.6], [2.42, 14.12, 25.61], [4.04, 12.32, 24.63], [-2.43, 14.75, 23.6], [2.44, 12.91, 22.7], [-0.86, 15.32, 21.68], [3.78, 13.48, 20.68], [2.42, 8.04, 31.33], [2.43, 10.47, 30.46], [0.81, 8.72, 29.56], [0.81, 11.11, 28.59], [2.43, 9.33, 27.56], [0.81, 7.54, 26.6], [0.81, 9.92, 25.62], [2.44, 8.12, 24.65], [2.47, 10.53, 23.64], [0.85, 8.7, 22.76], [4.05, 11.09, 21.7], [2.2, 9.41, 20.74], [0.81, 3.84, 31.33], [0.81, 6.28, 30.46], [-0.81, 4.52, 29.56], [-0.81, 6.91, 28.59], [0.81, 5.13, 27.56], [5.66, 3.34, 26.6], [-0.8, 5.72, 25.63], [0.81, 3.93, 24.66], [0.83, 6.34, 23.63], [-0.77, 4.54, 22.73], [2.48, 6.91, 21.71], [0.82, 5.14, 20.72], [2.42, 16.44, 31.33], [5.66, 2.08, 30.46], [4.04, 0.32, 29.56], [4.04, 2.72, 28.59], [5.66, 0.93, 27.56], [0.81, 15.94, 26.6], [4.04, 1.51, 25.63], [2.41, 16.52, 24.64], [5.64, 2.12, 23.68], [3.98, 0.3, 22.64], [0.79, 2.77, 21.8], [5.64, 1.02, 20.9], [0.81, 12.24, 31.33], [0.81, 14.67, 30.46], [-0.81, 12.92, 29.56], [-0.81, 15.31, 28.59], [0.81, 13.53, 27.56], [-0.81, 11.74, 26.6], [-0.81, 14.12, 25.61], [0.81, 12.32, 24.64], [0.77, 14.73, 23.61], [-0.88, 12.91, 22.66], [2.44, 15.36, 21.72], [0.75, 13.56, 20.86], [-0.81, 16.44, 31.33], [2.43, 2.08, 30.46], [0.81, 0.32, 29.56], [0.81, 2.72, 28.59], [2.43, 0.93, 27.56], [-2.42, 15.94, 26.6], [0.8, 1.51, 25.63], [-0.82, 16.52, 24.64], [2.42, 2.14, 23.68], [0.83, 0.33, 22.68], [4.02, 2.75, 21.84], [2.42, 1.16, 20.78]], "relaxed_positions_A": [[4.12, 4.06, 7.07], [1.45, 16.79, 7.07], [0.89, 1.54, 7.07], [-0.0, 3.73, 7.36], [3.23, 1.87, 7.34], [5.2, 2.17, 8.8], [2.51, 0.01, 8.8], [1.98, 3.42, 8.8], [3.23, 16.8, 8.69], [4.09, 4.12, 10.52], [1.53, 16.8, 10.52], [0.85, 1.48, 10.52], [0.0, 3.73, 10.58], [3.23, 1.87, 10.59], [5.19, 2.2, 12.26], [2.54, 0.0, 12.26], [1.96, 3.4, 12.26], [0.0, 0.0, 12.26], [4.09, 4.12, 14.0], [4.75, 0.0, 14.0], [0.86, 1.48, 14.0], [0.0, 3.73, 14.0], [3.23, 1.87, 14.0], [5.2, 2.2, 15.79], [2.62, 0.24, 15.88], [1.88, 3.4, 15.75], [0.03, 0.13, 15.8], [4.01, 4.14, 17.41], [4.96, 0.07, 17.68], [0.9, 1.57, 17.69], [-0.03, 3.75, 17.42], [3.34, 1.86, 17.73], [5.31, 2.65, 19.31], [-0.62, 16.51, 19.03], [2.33, 3.41, 19.48], [-2.83, 16.0, 19.62], [0.89, 9.66, 7.07], [1.45, 5.6, 7.07], [4.12, 7.14, 7.07], [3.23, 9.33, 7.36], [-0.0, 7.47, 7.34], [1.97, 7.77, 8.8], [-0.72, 5.61, 8.8], [-1.25, 9.02, 8.8], [3.23, 5.6, 8.69], [0.85, 9.72, 10.52], [1.53, 5.6, 10.52], [4.08, 7.08, 10.52], [3.23, 9.33, 10.58], [-0.0, 7.47, 10.59], [1.96, 7.8, 12.26], [-0.69, 5.6, 12.26], [-1.27, 9.0, 12.26], [3.23, 5.6, 12.26], [0.86, 9.72, 14.0], [1.52, 5.6, 14.0], [4.09, 7.08, 14.0], [3.23, 9.33, 14.0], [0.0, 7.47, 14.0], [1.87, 7.8, 15.72], [-0.67, 5.54, 15.74], [-1.28, 9.04, 15.73], [3.17, 5.56, 15.72], [0.87, 9.77, 17.58], [1.52, 5.6, 17.58], [4.06, 7.1, 17.31], [3.21, 9.36, 17.29], [-0.05, 7.48, 17.3], [0.93, 7.75, 19.49], [-0.86, 5.61, 19.11], [3.96, 8.76, 19.53], [3.03, 6.34, 19.31], [-2.34, 15.26, 7.07], [-1.78, 11.19, 7.07], [0.89, 12.74, 7.07], [-0.0, 14.93, 7.36], [3.23, 13.07, 7.34], [-1.27, 13.37, 8.8], [2.51, 11.21, 8.8], [1.98, 14.62, 8.8], [-0.0, 11.2, 8.69], [-2.38, 15.32, 10.52], [-1.71, 11.2, 10.52], [0.85, 12.68, 10.52], [0.0, 14.93, 10.58], [3.23, 13.07, 10.59], [-1.27, 13.4, 12.26], [2.54, 11.2, 12.26], [1.96, 14.6, 12.26], [0.0, 11.2, 12.26], [-2.38, 15.32, 14.0], [-1.71, 11.2, 14.0], [0.86, 12.68, 14.0], [0.0, 14.93, 14.0], [3.23, 13.07, 14.0], [-1.31, 13.33, 15.7], [2.58, 11.16, 15.74], [1.94, 14.65, 15.69], [-0.04, 11.14, 15.76], [-2.37, 15.28, 17.3], [-1.67, 11.16, 17.69], [0.86, 12.64, 17.34], [0.09, 14.98, 17.18], [3.25, 13.02, 17.34], [-0.96, 13.66, 19.11], [2.59, 11.51, 19.36], [1.99, 14.39, 19.07], [0.12, 11.47, 19.39], [-0.83, 8.0, 31.4], [-0.83, 10.43, 30.53], [4.02, 8.67, 29.63], [4.02, 11.07, 28.66], [-0.83, 9.28, 27.63], [4.02, 7.49, 26.67], [4.02, 9.88, 25.69], [-0.82, 8.09, 24.72], [-0.84, 10.5, 23.7], [4.05, 8.69, 22.72], [0.79, 11.17, 21.83], [-0.55, 9.33, 20.78], [4.01, 3.8, 31.4], [4.02, 6.23, 30.53], [2.4, 4.48, 29.63], [2.4, 6.87, 28.66], [4.02, 5.08, 27.63], [2.4, 3.29, 26.67], [2.4, 5.69, 25.69], [4.02, 3.9, 24.72], [4.04, 6.31, 23.7], [2.39, 4.53, 22.77], [-0.8, 6.94, 21.79], [4.12, 5.01, 20.92], [4.01, 12.2, 31.4], [-2.45, 14.63, 30.53], [2.4, 12.87, 29.63], [2.4, 15.27, 28.66], [-2.45, 13.48, 27.63], [2.4, 11.69, 26.67], [2.39, 14.08, 25.68], [4.01, 12.29, 24.7], [-2.46, 14.72, 23.67], [2.4, 12.91, 22.76], [-0.91, 15.32, 21.69], [3.79, 13.47, 20.76], [2.4, 8.0, 31.4], [2.4, 10.43, 30.53], [0.78, 8.67, 29.63], [0.78, 11.07, 28.66], [2.4, 9.28, 27.63], [0.78, 7.49, 26.67], [0.79, 9.89, 25.69], [2.41, 8.09, 24.71], [2.44, 10.5, 23.71], [0.79, 8.7, 22.81], [4.0, 11.07, 21.77], [2.18, 9.39, 20.87], [0.78, 3.8, 31.4], [0.78, 6.23, 30.53], [-0.83, 4.48, 29.63], [-0.83, 6.87, 28.66], [0.78, 5.08, 27.63], [5.63, 3.29, 26.67], [-0.83, 5.68, 25.7], [0.79, 3.9, 24.72], [0.79, 6.32, 23.69], [-0.79, 4.52, 22.77], [2.45, 6.91, 21.78], [0.8, 5.14, 20.79], [2.4, 16.39, 31.4], [5.63, 2.03, 30.53], [4.02, 0.28, 29.63], [4.02, 2.67, 28.66], [5.63, 0.88, 27.63], [0.78, 15.89, 26.67], [4.01, 1.47, 25.69], [2.39, 16.49, 24.71], [5.62, 2.1, 23.73], [3.96, 0.28, 22.67], [0.77, 2.76, 21.83], [5.63, 1.0, 20.93], [0.78, 12.2, 31.4], [0.78, 14.63, 30.53], [-0.83, 12.87, 29.63], [-0.83, 15.27, 28.66], [0.78, 13.48, 27.63], [-0.83, 11.69, 26.67], [-0.84, 14.08, 25.68], [0.78, 12.3, 24.7], [0.75, 14.72, 23.68], [-0.9, 12.89, 22.72], [2.41, 15.36, 21.79], [0.73, 13.57, 20.91], [-0.83, 16.39, 31.4], [2.4, 2.03, 30.53], [0.78, 0.28, 29.63], [0.78, 2.67, 28.66], [2.4, 0.88, 27.63], [-2.45, 15.89, 26.67], [0.78, 1.48, 25.7], [-0.84, 16.49, 24.7], [2.39, 2.11, 23.73], [0.8, 0.32, 22.74], [4.0, 2.74, 21.89], [2.4, 1.16, 20.83]], "largest_force_eV_per_A": 0.051}, "notes_on_the_results": {"warnings": ["The joined cell has rearranged, moving an atom of Pd in Pd₂Si by 1.3 Å, and another search could end elsewhere."]}, "run_times": ["structure search with the learned potential PET-MAD and D3 (204 atoms): 690 s on 16 vCPUs (AMD EPYC).", "r²SCAN+rVV10 relaxation of a slab in our DFT code, 5 runs (96 to 204 atoms): 117 to 943 s each on 16 vCPUs (AMD EPYC, Intel Xeon).", "r²SCAN+rVV10 single point of a slab in our DFT code, 5 runs (96 to 204 atoms): 68 to 574 s each on 16 vCPUs (AMD EPYC)."]}